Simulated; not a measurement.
{"material": "amorphous Sn₇₀In₂₀Zn₁₀ oxide", "nominal_atomic_percent": {"In": 7.14, "O": 64.29, "Sn": 25.0, "Zn": 3.57}, "how_its_cells_were_made": "The learned potential PET-MAD-S 1.6 cooled 6 melts of about 100 atoms (starting temperature 3300 to 3700 K) at 73 to 220 K/ps, with its pressure corrected to DFT's, to 45% of their starting temperature, and then to 300 K in a few ps. VASP, in r²SCAN+rVV10 without spin, then relaxed each glass's atoms and volume at 0 K. Springs kept the hot anions from pairing. So fast a quench leaves more disorder than a real glass has, and the composition may really crystallise or unmix.", "cell": "Number 4 of 6. One cell's values scatter about the glass's.", "atoms_in_the_cell": {"In": 6, "O": 63, "Sn": 25, "Zn": 4}, "structure": {"method": "A learned potential's quench, last relaxed in r²SCAN+rVV10 by our DFT code.", "cubic_cell_side_angstrom": 10.698, "positions_angstrom": {"In": [[4.62, 6.04, 2.22], [7.41, 7.19, 2.97], [3.59, 6.05, 7.02], [0.69, 4.86, 9.43], [8.9, 5.54, 5.62], [1.89, 0.02, 4.72]], "O": [[0.01, 8.66, 2.61], [10.56, 6.87, 8.35], [4.64, 7.76, 0.9], [7.28, 6.18, 6.82], [0.07, 5.89, 2.88], [0.25, 9.71, 8.26], [9.09, 10.47, 4.82], [4.42, 2.48, 9.98], [3.52, 10.09, 5.86], [7.45, 2.04, 9.53], [2.56, 6.5, 2.64], [7.77, 5.15, 3.94], [8.34, 3.83, 1.38], [2.99, 9.37, 3.4], [1.69, 5.03, 7.52], [6.21, 2.02, 1.79], [3.29, 0.79, 1.04], [1.64, 2.66, 8.61], [0.74, 0.68, 3.12], [5.27, 0.79, 7.66], [6.18, 10.32, 0.14], [1.82, 4.18, 4.83], [0.56, 9.33, 5.69], [4.95, 7.94, 6.44], [6.34, 9.87, 5.37], [0.32, 1.43, 5.69], [7.81, 7.27, 9.84], [4.22, 4.53, 0.76], [4.48, 3.9, 7.77], [6.39, 9.14, 8.24], [2.72, 0.3, 8.38], [10.42, 8.3, 0.09], [10.04, 3.31, 3.59], [10.04, 1.49, 8.15], [9.78, 3.86, 6.63], [0.94, 3.36, 0.71], [9.4, 4.25, 9.35], [8.88, 0.79, 2.01], [8.22, 7.7, 4.79], [4.27, 9.19, 9.64], [2.61, 7.99, 8.03], [7.69, 1.94, 4.16], [2.17, 8.7, 0.69], [5.06, 1.83, 4.74], [2.97, 2.64, 2.87], [7.11, 3.08, 6.66], [10.02, 5.77, 0.55], [5.43, 7.37, 3.67], [10.64, 6.64, 5.45], [2.84, 2.3, 6.19], [6.76, 6.02, 1.39], [7.99, 9.02, 1.95], [5.33, 10.09, 2.77], [5.19, 4.09, 3.09], [4.5, 5.03, 5.44], [7.93, 0.64, 7.15], [8.88, 8.74, 7.16], [1.86, 6.18, 10.58], [6.86, 4.62, 9.31], [2.46, 7.17, 5.6], [0.48, 0.47, 0.35], [8.72, 10.06, 9.92], [4.39, 6.26, 9.02]], "Sn": [[6.96, 0.11, 1.9], [1.04, 3.27, 6.56], [4.2, 9.56, 7.7], [7.12, 3.52, 2.98], [3.76, 9.62, 1.51], [9.82, 10.61, 6.73], [9.72, 1.41, 3.88], [4.3, 2.54, 1.37], [7.03, 0.21, 9.06], [9.38, 8.31, 9.1], [0.93, 7.76, 6.92], [1.51, 6.04, 4.27], [4.66, 9.01, 4.53], [0.85, 7.19, 1.4], [8.53, 2.95, 8.13], [9.81, 9.87, 1.16], [8.1, 5.4, 10.62], [0.91, 0.75, 9.17], [3.66, 2.07, 8.09], [10.28, 4.18, 1.85], [6.55, 1.22, 5.82], [7.04, 8.18, 6.47], [3.79, 3.34, 4.59], [4.98, 4.43, 9.63], [3.17, 7.56, 9.99]], "Zn": [[9.84, 8.66, 4.32], [6.09, 4.68, 6.5], [6.18, 8.3, 10.3], [1.51, 1.67, 1.63]]}}, "density": {"method": "The volume that VASP's r²SCAN+rVV10 gave after the learned potential's quench.", "known_error": "It was 4% from the measured density (root mean square) in 45 oxide glasses and dense films.", "g_per_cm3": 6.68}, "thermal_conductivity": {"method": "Calculated by the harmonic theory of Allen and Feldman, in r²SCAN+rVV10 without spin, by our plane-wave PAW DFT code. That relaxed the cell's atoms again at its volume, to 0.003 eV/Å, and found its force constants by perturbation theory, at 500 eV and Γ. They were interpolated to 4×4×4 wavevectors, with the long-ranged forces of the Born charges. A mode's diffusivity sums its couplings to the others by the heat flux, and we gave that sum's delta function a Gaussian's standard deviation of 1.1 meV, which is four spacings of the lower half of the modes. The modes have Bose–Einstein statistics, and the structure is frozen at every temperature. Anharmonicity, the long free paths of sound waves, any electrons' heat and a film's interfaces are left out.", "known_error": "It usually reads low, and it failed its check on films. For about 55 bulk oxide glasses at room temperature, it gave a median 0.8 of the measured value, and 0.65 to 1.1 for eight in ten. About a quarter of those were measured as diffusivities, which we multiplied by our own heat capacities. For 19 oxide and nitride films the median was 0.8 too, but that range was 0.5 to 1.6, and it predicted the changes between one laboratory's films no better than assuming none. In–Zn and In–Ga–Zn oxides read 0.45 to 0.75, and no oxide of Hf or Zr could be checked. Other temperatures are nearly unchecked, and the cold values can be much lower still, as Si₃N₄'s was at 100 K.", "at_300_k_w_per_m_k": 0.82, "along_x_y_and_z_at_300_k_w_per_m_k": [0.846, 0.785, 0.828], "by_temperature_w_per_m_k": {"100 K": 0.441, "150 K": 0.59, "200 K": 0.695, "250 K": 0.768, "300 K": 0.82, "400 K": 0.883, "500 K": 0.917, "600 K": 0.938}}, "dielectric_response": {"method": "Perturbation theory in r²SCAN+rVV10 by our DFT code, on a shifted 2×2×2 mesh, with the ions' part from the harmonic modes at Γ. One soft mode can dominate that part in a cell.", "known_error": "These weren't themselves checked against measurements. In 356 oxide cells both constants were a median 2% above those of a method in VASP, whose static constant erred by about 25% against measured oxides. That one was 1.6 to 1.8 times too high for five of nine films with much La or Zr, and only 0.4 to 0.6 of the four highest measured constants, those of Nb₂O₅, SrTa₂O₆, LaLuO₃ and a bismuth borate.", "electronic_dielectric_constant": 4.38, "static_dielectric_constant": 17.4, "mean_born_charges_e": {"In": 3.43, "O": -2.09, "Sn": 4.09, "Zn": 2.27}}, "notes_on_the_results": {"remarks": ["1 of the 6 melts showed Bragg peaks at first, and ended amorphous only when cooled again, faster."]}, "run_times": ["r²SCAN+rVV10 relaxation, perturbation theory with a field and Allen–Feldman sums in our DFT code (98 atoms): 618 s on 16 vCPUs (AMD EPYC)."]}